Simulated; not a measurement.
{"formula": "Li3YTe3", "space_group": "R-3", "property": "relaxed structure and formation energy", "method": {"name": "r²SCAN+rVV10", "program": "dft"}, "notes": ["A learned potential took the relaxation's first steps, and DFT finished it. No distortion of lower symmetry was looked for, except any that an order of spins or orbitals brings, so the crystal may be unstable against one.", "The values with spin–orbit coupling rest on a further run, with no atom moved. All the others leave it out.", "The hull is built from a list of measured and predicted phases of these elements, in the same method. Most of those were relaxed by a learned potential and then loosely by DFT, which in a few left the potential's cell as it was.", "In our tests the cohesive energies of 22 transition metals missed by 0.4 eV per atom on average, and a compound carries its elements' errors in proportion.", "The formation energy is relative to bcc Li, hcp Y (ferromagnetic in r²SCAN+rVV10, unlike the real metal; the moments lower that metal by about 40 meV per Y atom) and trigonal Te.", "Our list of phases has no other structure of this formula, so none was compared.", "The gap in r²SCAN+rVV10 is typically 20 to 30% too narrow, by our tests.", "With spin–orbit coupling a gap in r²SCAN+rVV10 is usually too narrow, so it needn't be nearer the real one than the gap without."], "values": {"formation_energy_eV_per_atom": -1.348, "energy_above_hull_meV_per_atom": 33, "cohesive_energy_eV_per_atom": 3.74, "band_gap_eV": 2.13, "gap_is_direct": false, "least_direct_gap_eV": 2.56, "density_g_per_cm3": 4.27, "volume_Å3_per_atom": 27.38, "magnetic_order": "none", "formation_energy_with_spin_orbit_eV_per_atom": -1.34, "band_gap_with_spin_orbit_eV": 1.9, "least_direct_gap_with_spin_orbit_eV": 2.4, "dimensions_of_bonding": 3, "is_polar": false, "nearest_neighbours_Å": {"Li–Te": 2.74, "Y–Te": 3.08}, "neighbours": {"Li": "4 Te at 2.74 to 2.82 Å [LiTe₄ tetrahedron, angles 103 to 121°]", "Y": "6 Te (3 at 3.08 and 3 at 3.09 Å) [YTe₆ octahedron, angles 86 to 93°]", "Te": "4 Li at 2.74 to 2.82 Å and 2 Y at 3.08 and 3.09 Å"}, "shortest_distances_of_other_pairs_Å": {"Li–Li": 3.2, "Li–Y": 3.73}, "lowest_mixture_of_other_formulas": [{"formula": "LiYTe2", "space_group": "R-3m", "share_of_atoms": 0.571, "formation_energy_eV_per_atom": -1.532, "structure_is_by_analogy": true}, {"formula": "Li2Te", "space_group": "Fm-3m", "share_of_atoms": 0.429, "formation_energy_eV_per_atom": -1.178, "structure_is_from": "the Materials Project"}], "energy_above_that_mixture_meV_per_atom": 33}, "structure": {"cell": {"a": 7.836, "c": 21.623}, "sites": [["Li", "18f", 0.007, 0.3145, 0.1218], ["Y", "6c", 0, 0, 0.3344], ["Te", "18f", 0.0039, 0.3559, 0.9187]], "relaxed_in": "r²SCAN+rVV10", "before_relaxation": {"source": "a calculated one from the Alexandria database", "space_group": "R-3", "cell": {"a": 7.917, "c": 21.676}, "sites": [["Li", "18f", 0.0069, 0.3134, 0.1209], ["Y", "6c", 0, 0, 0.3344], ["Te", "18f", 0.004, 0.3581, 0.9186]]}}, "notes_on_the_results": {"notes": ["Through its 4 Te, Li shares edges with 3 Li and 2 Y, and corners with 6 Li (Li–Te–Li 100 to 118°) and 4 Y. Through its 6 Te, Y shares edges with 6 Li and 3 Y, and corners with 12 Li.", "The relaxed crystal is itself among the listed phases, one from Alexandria.", "No moments survive from a start with parallel spins.", "The band gap is indirect, from Γ to the zone-boundary point k = (0.5, 0, 0.5). The least direct gap lies at a point near k = (0.3, 0.07, 0.19). Here k is in the reciprocal axes of the conventional cell."], "on_the_method": {"known_error": "On compounds with a large volume per atom in our tests, it missed measured formation enthalpies by 0.06 eV per atom and volumes by 1.7% on average. Its competing phases and elements may have used any of our builds. Put on one zero, their energies agreed within 0.13 meV per atom in nine of ten, but about one magnetic run in fifty ended in another state."}}, "run_times": {"relaxation_and_ground_state": ["The learned potential PET-MAD, first guess at the structure, which DFT may not use (14 atoms): 13 s on 4 vCPUs (AMD EPYC).", "r²SCAN+rVV10 single point, 2 runs (14 atoms): 10 s (16 k-points) and 22 s (3×3×3 k-mesh, spin-polarised) on 4 vCPUs (Intel Xeon).", "r²SCAN+rVV10 single point (14 atoms, 100 k-points): 7 s on 16 vCPUs (Intel Xeon).", "r²SCAN+rVV10 relaxation (14 atoms, 3×3×3 k-mesh, 5 steps): 9 s on 16 vCPUs (Intel Xeon).", "r²SCAN+rVV10 single point with band energies, 2 runs (14 atoms, 3×3×3 k-mesh): 13 s (bands at 56 k-points) and 18 s (bands at 53 k-points) on 16 vCPUs (Intel Xeon).", "r²SCAN+rVV10 single point with band energies (14 atoms, 3×3×3 k-mesh, bands at 21 k-points): 21 s on 4 vCPUs (Intel Xeon).", "r²SCAN+rVV10+SOC single point with band energies, 2 runs (14 atoms, 16 k-points): 8 s (bands at 10 k-points) and 16 s (with a search for the band edges over many further k-points) on 16 vCPUs (Intel Xeon).", "Together these used 23 vCPU-minutes."]}}